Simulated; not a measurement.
{"formula": "MnSnF4", "space_group": "C2", "property": "magnetocrystalline anisotropy and orbital moments", "method": {"name": "r²SCAN with spin–orbit coupling, in the projected form, by second variation, without the spins' canting", "program": "dft", "known_error": "On insulators with first-row d³ or high-spin d⁵ ions in our tests, it missed the measured anisotropy by up to 0.35 meV per magnetic atom. On eight of those in the DFT code, second variation missed by up to 0.13 meV, which was half of that crystal's measured value, and gave the wrong sign for one with a tiny anisotropy. r²SCAN has no unique form for spins that can tilt. On 60 random magnets with small cells, in the DFT code but with older PAW data and coarser k-meshes, the spin–orbit part in its multicollinear form, which we trust less, differed from the projected form's by a median of 21%, and had the other sign for 6."}, "notes": ["The anisotropy is for 0 K, and includes the dipolar energy.", "The remaining notes are on the crystal's structure and ground state.", "In our tests on five chlorides and bromides, the gap in r²SCAN with a U was up to 1.5 eV too narrow. We have tested no fluoride, whose gap may be several eV too narrow.", "r²SCAN+U+rVV10 can choose the wrong magnetic order, or give one to a crystal that really has none."], "caution": "The crystal's structure or ground state is in some doubt; see the notes after the results.", "values": {"anisotropy_constant_MJ_per_m3": 0.083, "anisotropy_energy_meV_per_magnetic_atom": 0.046, "easy_axis": "[201]", "hard_axis": "b", "direction_is_clear_of_the_known_error": false}, "structure": {"cell": {"a": 13.244, "b": 5.507, "c": 5.222, "beta": 108.71}, "sites": [["Mn", "2a", 0, 0, 0], ["Mn", "2b", 0, 0.4553, 0.5], ["Sn", "4c", 0.2067, 0.5667, 0.2239], ["F", "4c", 0.0597, 0.7198, 0.296], ["F", "4c", 0.0808, 0.2432, 0.2954], ["F", "4c", 0.1328, 0.3985, 0.851], ["F", "4c", 0.1539, 0.8794, 0.9701]], "relaxed_in": "r²SCAN+U+rVV10 (U = 1.7 eV on Mn)", "starting_structure": "a calculated one from the Alexandria database"}, "ground_state": {"method": "r²SCAN+U+rVV10", "program": "dft", "energy_above_hull_meV_per_atom": 37, "magnetic_order": "ferrimagnetic", "kind_of_order_is_decided_in_this_method": false}, "notes_on_the_results": {"notes": ["In the calculated order, spins are opposed in all of the Mn1–Mn2 pairs at 3.62 Å and in all at 3.98 Å. An element's sites are numbered as they come in the structure. The real crystal's pattern can be another.", "Spin–orbit coupling is added to the collinear state by second variation. In r²SCAN the spin moments within atomic spheres are Mn1 4.19, Mn2 −4.22 μB. This calculation leaves out the U, so its moments and gap differ from the ground state's. Without spin–orbit coupling, and on a rough k-mesh, the gap is about 3.1 eV.", "The easiest direction comes out as [201]. Spins along [0.05 0 1] cost 0.046 meV per magnetic atom more, and along b, the hardest, 0.064. The barrier between the first two is K = 0.083 MJ/m³. K is less than semilocal functionals usually miss by in an insulator, so which direction is easier isn't settled.", "In meV per magnetic atom, the energy along [0.05 0 1] less that along [201] is made of +0.0085 from spin–orbit coupling in second variation and +0.0380 from the dipolar fields between the atoms (without a sample's shape). Half the change in each element's spin–orbit energy is Mn −0.0007, Sn +0.0070, F +0.0023. That splits what two elements cause together equally between them, and would add up to the first part if second order were exact.", "Orbital moments projected on orthogonalised (Löwdin) atomic orbitals are all under 0.002 μB.", "The dipolar part is summed over the spin density of the run without spin–orbit coupling. It leaves out each atom's field on itself, taking an atom to be all the points that lie nearest to it. With touching spheres as the atoms, it would be +0.0402 meV per magnetic atom, in place of +0.0380.", "In its projected form, r²SCAN sees the spin density only along the direction that is being tested, so a tilt of the spins away from that direction has no exchange field. Symmetry lets the spins cant when they lie along some of these directions. The projected form leaves out the energy of that canting, which can exceed the whole anisotropy, and reverse its sign. Second variation in the multicollinear form, which includes canting but can also give an ion a false anisotropy, above all one of spin ½, would make the whole energy along [0.05 0 1] less that along [201] +0.040 meV per magnetic atom, in place of +0.046.", "The finest k-mesh has 384 points, with a smearing of 0.05 eV. The directions are compared by their free energies at that smearing. The PAW data and the cutoff, of 627 eV, are the defaults of the DFT code.", "The remaining notes are on the crystal's structure and ground state.", "Another structure of this formula, one from Alexandria in space group P-1, lies 23 meV per atom below the crystal.", "Its opposed Mn moments are equal, as in an antiferromagnet, and it counts as ferrimagnetic only because no symmetry relates their sites."]}, "run_times": {"this_property": ["r²SCAN single point (12 atoms, 48 k-points, spin-polarised): 25 s on 4 vCPUs (Intel Xeon).", "NumPy and SciPy, dipolar sum over the spin density: 11 s on 4 vCPUs (Intel Xeon).", "r²SCAN single point with force-theorem magnetic anisotropy, continued from the converged state, 3 runs (12 atoms, 48 k-points, spin-polarised): from 64 s to 4.3 min (384-point k-mesh for the non-self-consistent bands) on 4 vCPUs (Intel Xeon), summing to 8.7 min.", "Together these used 37 vCPU-minutes."]}}